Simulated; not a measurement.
{"formula": "ZnTe", "space_group": "F-43m", "property": "the optical frequencies, with the atoms that move in each", "method": {"name": "lattice dynamics at Γ, starting from the crystal as relaxed in vdW-DF3-opt2", "program": "VASP 6.6.1", "run_in": "vdW-DF3-opt2", "as_run": ["VASP calculated the vibrations at Γ from displacements in vdW-DF3-opt2, for the relaxed crystal."], "in_general": "The harmonic frequencies at the zone centre of the primitive cell are calculated in the ground state's own method and magnetic order, for a metal or an insulator. They leave out the longitudinal shift, anharmonicity and the rest of the zone, so they can't show that a crystal is stable. Against 15 or more crystals' measurements, r²SCAN's and HSE06's highest frequency was typically 2 or 3% off, more if soft. Our DFT code gives the force constants, or VASP the forces on displaced atoms, from which our own scripts take them. The scripts impose the crystal's symmetry and the acoustic sum rule, and find the modes."}, "notes": ["VASP calculated the vibrations at Γ from displacements in vdW-DF3-opt2, for the relaxed crystal."], "values": {"lowest_optical_vibration_at_Γ_in_cm⁻¹": 175, "highest_vibration_at_Γ_without_the_longitudinal_shift_in_cm⁻¹": 175}, "structure": {"cell": {"a": 6.126}, "sites": [["Zn", "4a", 0, 0, 0], ["Te", "4c", 0.25, 0.25, 0.25]], "relaxed_in": "vdW-DF3-opt2", "starting_structure": "a measured one from the Crystallography Open Database"}, "notes_on_the_results": {"notes": ["Optical vibrations at Γ in cm⁻¹: 175 (×3). Its kinetic energy is 66% Zn and 34% Te. In a polar crystal these are the transverse frequencies.", "Each element's frequency in cm⁻¹, if one of its atoms moved in every primitive cell, all in step, with the other atoms held, as a root mean square over sites and directions: Zn 142 and Te 102. The root mean square of all the frequencies at Γ, with the three acoustic ones as zero, is 124 cm⁻¹."]}, "run_times": {"this_calculation": ["VASP, vdW-DF3-opt2 forces in one displaced cell for Γ phonons, 2 runs (2 atoms, 7×7×7 k-mesh): 40 to 41 s each on 16 vCPUs (AMD EPYC)."]}}